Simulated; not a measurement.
{"formula": "GeP2S6", "space_group": "R3", "property": "piezoelectric response", "method": {"name": "r²SCAN+rVV10, from the Berry phases and stresses of strained cells, the Born charges and the vibrations at Γ, at 0 K, with the response to a field in r²SCAN", "program": "dft", "known_error": "In our tests of r²SCAN on three crystals like wurtzite, d₃₃ was 2 to 20% from the measured one, and a soft crystal's coefficients, or those whose electrons' and atoms' parts largely cancel, can be much further off."}, "notes": ["The coefficients are the independent ones of one domain, in Voigt's notation, with x along a and y in the plane of a and b. e is for a held strain, and d for a free crystal. Both change sign in the inverted crystal.", "The remaining notes are on the crystal's structure and ground state.", "The gap in r²SCAN+rVV10 is typically 20 to 30% too narrow, by our tests."], "caution": "Some of these results are doubtful; see the notes after them.", "values": {"largest_longitudinal_e_C_per_m2": 0.28, "largest_longitudinal_d_pC_per_N": 4.7, "largest_shear_d_pC_per_N": 9.3, "size_of_hydrostatic_d_pC_per_N": 1.0, "largest_longitudinal_g_mV_m_per_N": 40.1, "largest_thickness_coupling_k2_percent": 0.6, "largest_shear_thickness_coupling_k2_percent": 1.5, "largest_clamped_film_e31f_C_per_m2": 0.35, "largest_harvesting_figure_GPa": 0.92, "e_C_per_m2": {"e11": 0.01, "e14": -0.04, "e15": 0.03, "e22": -0.28, "e31": -0.02, "e33": 0.05}, "d_pC_per_N": {"d11": -0.1, "d14": -3.3, "d15": 5.8, "d22": -3.5, "d31": -0.2, "d33": 1.4}, "elastic_constants_GPa": {"C11": 102, "C12": 23.8, "C13": 1.4, "C33": 35.8, "C44": 7.0, "C14": -0.7, "C15": 2.1}}, "structure": {"cell": {"a": 5.881, "c": 19.144}, "sites": [["Ge", "3a", 0, 0, 0], ["P", "3a", 0, 0, 0.2755], ["P", "3a", 0, 0, 0.39], ["S", "9b", 0.0113, 0.3548, 0.7497], ["S", "9b", 0.0129, 0.6565, 0.5833]], "relaxed_in": "r²SCAN+rVV10", "starting_structure": "a calculated one from the Alexandria database"}, "ground_state": {"method": "r²SCAN+rVV10", "program": "dft", "energy_above_hull_meV_per_atom": 14, "magnetic_order": "none"}, "notes_on_the_results": {"notes": ["The longitudinal e is largest in size along (x, y, z) = (0.00, −1.00, 0.06), at +0.28 C/m². Of that, +0.03 comes from the electrons with the atoms held, and +0.25 from the atoms' shifts, to which the vibration at 560 cm⁻¹ (59% P and 40% S, by kinetic energy) gives +0.19.", "A plate's most nearly longitudinal thickness vibration has a coupling k² of up to 0.6%, with the plate's normal along (x, y, z) = (0.00, −0.99, 0.14). Along it, the static permittivity with the cell held is 15.0, and the stiffness against stretching is 98 GPa. A shear thickness vibration's k² is up to 1.5%, with the normal along (x, y, z) = (0.51, 0.85, 0.14). Its motion is along (x, y, z) = (0.86, −0.51, −0.02), with an e of 0.28 C/m² in size and a stiffness at zero field of 39.0 GPa. The static permittivity along that normal is 15.0.", "In a film that its substrate holds in the plane, the transverse coefficient e₃₁,f, which is the charge on its faces for a stretch in the plane, is up to 0.35 C/m² in size, with the film's normal along (x, y, z) = (0.00, −1.00, 0.06). With that normal, e₃₁,f is −0.35 C/m² for a stretch along (x, y, z) = (1.00, 0.01, 0.09), against −0.01 for one across that. Of the −0.35, −0.06 comes from the electrons with the atoms held, and −0.29 from the atoms' shifts, to which the vibration at 560 cm⁻¹ (59% P and 40% S, by kinetic energy) gives −0.25. The harvesting figure e₃₁,f²/ε is up to 0.92 GPa, with the normal along (x, y, z) = (0.00, −0.99, 0.15), where the film's relative permittivity is 15.1.", "In size, the largest longitudinal d is 4.7 pC/N, along (x, y, z) = (0.00, −0.92, 0.38). The largest voltage coefficient g of a plate with electrodes on its faces, which is d over the free crystal's permittivity, both along its normal, is 40.1 mV m/N, along (x, y, z) = (0.00, −0.79, 0.62). The largest shear coefficient of any cut is 9.3 pC/N in size, with the field along (x, y, z) = (0.46, 0.88, 0.12), and the shear in a plane that contains the field. The hydrostatic coefficient, which is the polarisation that an equal pressure on all sides gives, is 1.0 pC/N in size. For a field along the polar axis, in whichever sense gives the larger result, the least of the three principal strain coefficients is −0.2 pC/N. That is no further from zero than its error of 0.8 pC/N, so its sign isn't settled."]}, "run_times": {"this_property": ["r²SCAN+rVV10 finite-difference Γ-point phonons with their ground state (9 atoms, 128 k-points): 81 s on 16 vCPUs (Intel Xeon).", "r²SCAN DFPT permittivity and Born charges with their ground state (9 atoms, 128 k-points, further k-points of its own for the field's response): 14 s on 16 vCPUs (AMD EPYC).", "r²SCAN+rVV10 single point with Berry-phase polarisation (9 atoms, 6×6×6 k-mesh): 20 s on 4 vCPUs (Intel Xeon).", "r²SCAN+rVV10 single point with Berry-phase polarisation, 4 runs (9 atoms, 6×6×6 k-mesh): 7 to 17 s each on 16 vCPUs, summing to 49 s.", "Together these used 40 vCPU-minutes."]}}